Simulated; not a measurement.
{"formula": "EuMgF4", "space_group": "Cmcm", "property": "magnetic ground state among collinear orders", "method": {"name": "r²SCAN", "program": "dft", "known_error": "On compounds whose moments are Eu's in our tests, it told rightly whether a magnet has a net moment or is an antiferromagnet in 40 of 65, gave a net moment to 25 of the 51 antiferromagnets, and gave moments to all 6 that have no magnetic order. Its competing phases and elements may have used one too. Put on one zero, their energies agreed within 0.13 meV per atom in nine of ten, but about one magnetic run in fifty ended in another state."}, "notes": ["The moments are spins alone, and a site's is that within a sphere whose radius is about 0.4 of its atom's shortest bond.", "A real form can lie above another if it is made at high pressure or temperature. DFT can also misrank two forms, as r²SCAN puts rutile above anatase, and hcp Co above bcc.", "r²SCAN can make the volume of a compound of divalent Eu 5% too small.", "r²SCAN puts europium's filled 4f states too high, so the real gap may be much wider than r²SCAN's."], "caution": "Some of these results are doubtful; see the notes after them.", "structure": {"cell": {"a": 4.04, "b": 14.453, "c": 5.515}, "sites": [["Eu", "4c", 0, 0.3396, 0.25], ["Mg", "4c", 0, 0.0911, 0.25], ["F", "4a", 0, 0, 0], ["F", "4c", 0, 0.5991, 0.25], ["F", "8f", 0, 0.1886, 0.0022]], "relaxed_in": "r²SCAN", "starting_structure": "a calculated one from the Materials Project"}, "values": {"magnetic_order": "ferromagnetic", "kind_of_order_is_decided_in_this_method": false, "net_moment_μB_per_formula_unit": 7.0, "magnetisation_T": 1.01, "site_moments_μB": {"Eu": 6.8}, "list_of_orders": [{"order": "parallel spins", "energy_meV_per_magnetic_atom": 0}, {"order": "spins opposed in none of the Eu–Eu pairs at 4.04 Å, none at 4.29 Å, all at 5.40 Å and none at 5.51 Å", "energy_meV_per_magnetic_atom": 0.2}, {"order": "spins opposed in none of the Eu–Eu pairs at 4.04 Å, half at 4.29 Å, half at 5.40 Å and all at 5.51 Å", "energy_meV_per_magnetic_atom": 0.7}, {"order": "spins opposed in none of the Eu–Eu pairs at 4.04 Å, all at 4.29 Å, none at 5.40 Å and none at 5.51 Å", "energy_meV_per_magnetic_atom": 0.8}]}, "ground_state": {"method": "r²SCAN", "program": "dft", "energy_above_hull_meV_per_atom": 54}, "notes_on_the_results": {"notes": ["By their coarse meshes of k-points, the list's energies can be several meV off.", "The lowest orders that were compared lie within 1 meV per magnetic atom of each other, so in this method the crystal would order only below about 10 K, if at all, unless other pairs of spins couple more strongly.", "Another structure of this formula, one built by analogy in space group Cmc2_1, lies 35 meV per atom below the crystal.", "The magnetic order is undecided, since the lowest states are too close to rank with confidence. One of them has opposed spins and no net moment, and the values are for another. The pairs that F bridges at over 140° are Eu–F–Eu at 5.51 Å (144°).", "This is the lowest state found from eight collinear starts. The list's distances and energies, per Eu, are from rougher runs with fewer k-points, on the structure relaxed from parallel spins. With the full k-points, and relaxed only where that promised a gain, the best other state lies 0.1 meV per Eu higher. The gap depends on the order: in r²SCAN and on the same k-points, another state, with opposed spins and no net moment, has a gap that is 0.21 eV wider. The list leaves out further states, from +0.9 up."]}}